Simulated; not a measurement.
{"formula": "BaSr3Co4O12", "space_group": "P1", "property": "band gap", "method": {"name": "HSE06, without phonons or spin–orbit coupling", "program": "dft", "known_error": "In our tests on 44 magnetic insulators of 3d metals, HSE06 missed the measured gap, mostly an edge of absorption, by 0.7 eV on average, and was usually too wide."}, "notes": ["Whether the gap is direct is judged in the zone of the magnetic cell, which is twice as large as the crystal's primitive cell and folds its bands.", "Excitations within a partly filled d shell can absorb light far below this gap.", "The remaining notes are on the crystal's structure and ground state.", "r²SCAN+U can choose the wrong magnetic order, or give one to a crystal that really has none.", "With a U, an order of the d orbitals can distort a crystal far more than it really does."], "caution": "The crystal's structure or ground state is in some doubt; see the notes after the results.", "values": {"band_gap_eV": 2.85, "gap_type": "direct", "least_direct_gap_eV": 2.85, "sizes_of_the_largest_moments_within_atomic_spheres_μB": {"Co": 0.96}}, "structure": {"cell": {"a": 4.857, "b": 5.493, "c": 9.395, "alpha": 90.08, "beta": 90.67, "gamma": 90.04}, "sites": [["Ba", "1a", 0, 0, 0], ["Sr", "1a", 0.012, 0.5001, 0.5017], ["Sr", "1a", 0.5037, 0.4987, 0.1692], ["Sr", "1a", 0.5166, 0.9993, 0.6674], ["Co", "1a", 0.1764, 0.4996, 0.8305], ["Co", "1a", 0.3529, 0.9996, 0.3406], ["Co", "1a", 0.6764, 0.4997, 0.8301], ["Co", "1a", 0.8534, 0.9999, 0.3404], ["O", "1a", 0.0954, 0.2273, 0.2662], ["O", "1a", 0.1058, 0.7722, 0.2661], ["O", "1a", 0.1191, 0, 0.4922], ["O", "1a", 0.4083, 0.4997, 0.6797], ["O", "1a", 0.4327, 0.7234, 0.908], ["O", "1a", 0.4354, 0.2757, 0.9077], ["O", "1a", 0.5892, 0.0004, 0.1886], ["O", "1a", 0.6084, 0.2252, 0.4153], ["O", "1a", 0.6175, 0.7742, 0.4149], ["O", "1a", 0.9144, 0.7223, 0.752], ["O", "1a", 0.9173, 0.2769, 0.7519], ["O", "1a", 0.9367, 0.5, 0.9827]], "relaxed_in": "r²SCAN+U (U = 2.3 eV on Co)", "starting_structure": "a calculated one from the Alexandria database"}, "ground_state": {"method": "r²SCAN+U", "program": "dft", "energy_above_hull_meV_per_atom": 8, "band_gap_eV": 1.67, "magnetic_order": "antiferromagnetic", "kind_of_order_is_decided_in_this_method": false}, "notes_on_the_results": {"notes": ["The remaining notes are on the crystal's structure and ground state.", "The crystal's structure is within 0.1 Å of space group Pm.", "The crystal's relaxation began in space group Pm with 20 atoms in the primitive cell, and didn't keep that symmetry.", "The magnetic order is undecided, since the lowest states are too close to rank with confidence."]}, "run_times": {"this_property": ["HSE06 single point with band energies (40 atoms, 20 k-points, bands at 8 k-points, spin-polarised): 3.4 min on 32 vCPUs (AMD EPYC)."]}}